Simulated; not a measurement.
{"formula": "KP", "space_group": "P2_12_12_1", "property": "band gap", "method": {"name": "HSE06, without phonons or spin–orbit coupling, but for the values that name the coupling", "program": "dft", "known_error": "In our tests on 150 semiconductors to which it gave 1 to 4 eV, HSE06 missed the measured gap by 0.3 eV on average, and was up to about 1 eV too narrow in ionic ones."}, "caution": "The crystal's structure or ground state is in some doubt; see the notes after the results.", "values": {"band_gap_eV": 1.81, "gap_type": "direct", "valence_top_at": "Γ", "conduction_bottom_at": "Γ", "least_direct_gap_eV": 1.81, "band_gap_with_spin_orbit_eV": 1.81}, "structure": {"cell": {"a": 6.002, "b": 6.465, "c": 11.217}, "sites": [["K", "4a", 0.0995, 0.1185, 0.4146], ["K", "4a", 0.1697, 0.3409, 0.7782], ["P", "4a", 0.0932, 0.5796, 0.5278], ["P", "4a", 0.1705, 0.186, 0.1032]], "relaxed_in": "r²SCAN+rVV10", "starting_structure": "a measured one from the Crystallography Open Database"}, "ground_state": {"method": "r²SCAN+rVV10", "program": "dft", "energy_above_hull_meV_per_atom": 0, "band_gap_eV": 1.37, "magnetic_order": "none"}, "notes_on_the_results": {"notes": ["Spin–orbit coupling doesn't change the gap in r²SCAN on this structure, and so is taken not to change HSE06's.", "The remaining notes are on the crystal's structure and ground state.", "Only estimates put some other structures of this formula higher, so one may still be lower. They rest partly on stored DFT results in the DFT code's r²SCAN, shifted by a fit to the scale of the DFT code's r²SCAN+rVV10, and partly on a structure that a learned potential relaxed, and DFT didn't."]}, "run_times": {"this_property": ["HSE06 single point with band energies (16 atoms, 54 k-points, bands at 3 k-points): 30 s on 32 vCPUs (AMD EPYC).", "r²SCAN single point, 2 runs (16 atoms): 13 s (24 k-points) and 21 s (90 k-points) on 4 vCPUs (AMD EPYC).", "r²SCAN single point with band energies (16 atoms, 24 k-points, bands at 57 k-points): 14 s on 16 vCPUs (AMD EPYC).", "r²SCAN single point with band energies (16 atoms, 24 k-points, bands at 4 k-points): 14 s on 4 vCPUs (AMD EPYC).", "r²SCAN+SOC single point with band energies (16 atoms, 24 k-points, with a search for the band edges over many further k-points): 83 s on 16 vCPUs (AMD EPYC).", "Together these used 45 vCPU-minutes.", "Of these, the runs added for a study of the band edges with spin–orbit coupling (methods run: r²SCAN, r²SCAN+SOC) used 29 vCPU-minutes.", "A calculation may also rest on runs that weren't added for it."]}}